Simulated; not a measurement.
{"formula": "Ba2SnSbO6", "space_group": "Fm-3m", "property": "Bader charges", "method": {"name": "r²SCAN, with Bader's analysis of the density", "program": "our DFT code", "known_error": "In our tests on over 100 crystals, our DFT code's and VASP's mean charges of an element differed by 0.01 e in the median, and by about 0.3 e at most, in perchlorates, where our DFT code's match a calculation with all the electrons."}, "notes": ["A Bader charge is not an oxidation state: in a salt it's usually smaller, and in an alloy it also counts how the atoms share the space.", "Our own script averages the atoms' charges, and gives any maximum of the density on a bond between two like atoms of a non-metal or metalloid to those atoms.", "Electrons between the atoms, as in an electride, count as an atom's unless the density has a maximum there.", "The values leave out spin–orbit coupling."], "caution": "The crystal's structure or ground state is in some doubt; see the notes after the results.", "values": {"mean_charges_e": {"Ba": 1.6, "Sn": 2.36, "Sb": 2.63, "O": -1.36}, "mean_basin_volumes_Å3": {"Ba": 22.3, "Sn": 10.6, "Sb": 10.6, "O": 13.5}}, "structure": {"cell": {"a": 8.378}, "sites": [["Ba", "8c", 0.25, 0.25, 0.25], ["Sn", "4a", 0, 0, 0], ["Sb", "4b", 0.5, 0.5, 0.5], ["O", "24e", 0.2519, 0, 0]], "relaxed_in": "r²SCAN", "starting_structure": "a calculated one from the Alexandria database"}, "ground_state": {"method": "r²SCAN", "program": "our DFT code", "energy_above_hull_meV_per_atom": 57, "magnetic_order": "none"}, "notes_on_the_results": {"notes": ["The remaining notes are on the crystal's structure and ground state.", "By the formula's charges, its Sb has a partly filled s shell, so in the real crystal those ions may split into two valences and open a gap. In our tests BaBiO₃, SrBiO₃ and BiO₂ were metals with one Bi site, but had gaps in lower forms with two."]}, "run_times": {"this_property": ["Our DFT code, r²SCAN single point with Bader charges (10 atoms, 9×9×9 k-mesh): 7 s on 4 vCPUs (AMD EPYC)."]}}